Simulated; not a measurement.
{"formula": "NaScPaSe4", "space_group": "Imma", "property": "magnetic ground state among collinear orders", "method": {"name": "r²SCAN+rVV10", "program": "dft", "known_error": "On compounds of Ce, Yb and the actinides in our tests, it told rightly whether a magnet has a net moment or is an antiferromagnet in 29 of 41, and gave moments to 30 of 43 that have no magnetic order. Its competing phases and elements may have used any of our builds. Put on one zero, their energies agreed within 0.13 meV per atom in nine of ten, but about one magnetic run in fifty ended in another state."}, "notes": ["The moments are spins alone, and a site's is that within a sphere whose radius is about 0.4 of its atom's shortest bond.", "The values with spin–orbit coupling rest on a further run, with no atom moved and the spins started along c. All the others leave it out.", "Few compounds of Pa have been made, so a missing competing phase is likelier than usual.", "A partly filled 5f shell has several states in r²SCAN, and a calculation can end in one that is up to 0.1 eV per atom above the lowest, with another gap and another ranking of the magnetic orders.", "The moments on protactinium are the spins alone, without the orbital moment, which opposes the spin and is usually as large or larger. The real moments on protactinium, and their order, may be quite different, or they may vanish.", "r²SCAN puts the filled 5f levels of protactinium too high and the empty ones too low, so the real gap may be much wider than r²SCAN's.", "The ground state's band edges weren't searched for again with spin–orbit coupling, so its gap with that may be too wide. The ground state's two gaps alone don't show whether spin–orbit coupling has inverted the bands.", "With spin–orbit coupling a gap in r²SCAN+rVV10 is usually too narrow, unless the bands are inverted, so it needn't be nearer the real one than the gap without."], "caution": "Some of these results are doubtful; see the notes after them.", "values": {"magnetic_order": "antiferromagnetic", "kind_of_order_is_decided_in_this_method": true, "net_moment_μB_per_formula_unit": 0.0, "site_moments_μB": {"Pa": [0.98, -0.98]}, "with_spin_orbit": {"sizes_of_spin_moments_μB": {"Pa": 0.89}}, "without_it_on_the_same_k_points": {"sizes_of_spin_moments_μB": {"Pa": 0.98}}, "list_of_orders": [{"order": "the ground state's order (spins opposed in all of the Pa–Pa pairs at 4.34 Å and none at 6.99 Å)", "energy_meV_per_magnetic_atom": -1.9}, {"order": "spins opposed in all of the Pa–Pa pairs at 4.34 Å and half at 6.99 Å", "energy_meV_per_magnetic_atom": -1.0}, {"order": "spins opposed in half of the Pa–Pa pairs at 4.34 Å and half at 6.99 Å", "energy_meV_per_magnetic_atom": -0.6}, {"order": "parallel spins", "energy_meV_per_magnetic_atom": 0}]}, "structure": {"cell": {"a": 7.999, "b": 8.688, "c": 11.458}, "sites": [["Na", "4e", 0, 0.25, 0.6483], ["Sc", "4c", 0.25, 0.25, 0.25], ["Pa", "4a", 0, 0, 0], ["Se", "8h", 0, 0.0383, 0.2471], ["Se", "8i", 0.2355, 0.25, 0.0111]], "relaxed_in": "r²SCAN+rVV10", "starting_structure": "a calculated one from the Alexandria database"}, "ground_state": {"method": "r²SCAN+rVV10", "program": "dft", "energy_above_hull_meV_per_atom": 74}, "notes_on_the_results": {"notes": ["By their coarse meshes of k-points, the list's energies can be several meV off.", "Spins are opposed in all of the Pa–Pa pairs at 4.34 Å. The spins form alternating (010) layers, 4.3 Å apart.", "This is the lowest state found from eight collinear starts. The list's distances and energies, per Pa, are from rougher runs with fewer k-points, on the structure relaxed from parallel spins. With the full k-points, and relaxed only where that promised a gain, this state lies 1.8 meV per Pa below parallel spins. Relaxing this order promised next to no gain, so its structure is the one to which the parallel start relaxed. The list leaves out further states, from +0.1 up."]}}